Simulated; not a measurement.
{"formula": "Pb2GeF8", "space_group": "C2/m", "property": "spin–orbit splittings at the band edges", "method": {"name": "r²SCAN with spin–orbit coupling", "program": "dft", "known_error": "In our tests on 11 semiconductors with no atom heavier than tellurium, r²SCAN's split-off energies were typically 5% under the measured ones (in Carrier and Wei, arXiv:cond-mat/0403409), while its gaps are usually too narrow, and its spin splittings have had only one test against measurement (Sakano et al., arXiv:1205.3005)."}, "notes": ["The bands, and so the gap, were made self-consistent with spin–orbit coupling, with no atom moved.", "The crystal has an inversion, which with time reversal keeps every level twofold, so no band's spins are split.", "Coordinates of k are in the reciprocal axes of the conventional cell.", "The remaining notes are on the crystal's structure and ground state.", "Without spin–orbit coupling, the gap in r²SCAN of a halide of Tl or Pb is typically about 10% too narrow.", "With spin–orbit coupling a gap in r²SCAN is usually too narrow, so it needn't be nearer the real one than the gap without."], "values": {"r²SCAN_gap_without_the_coupling_eV": 5.17, "r²SCAN_gap_with_the_coupling_eV": 4.85, "valence_top_at": "near k = (1, 0.33, −0.5)", "conduction_bottom_at": "near k = (0.02, 0.34, −0.5)", "valence_spin_splitting_meV": 0, "valence_spin_splitting_coefficient_α_eV_Å": 0, "conduction_spin_splitting_meV": 0, "conduction_spin_splitting_coefficient_α_eV_Å": 0}, "structure": {"cell": {"a": 10.202, "b": 7.461, "c": 4.755, "beta": 108.64}, "sites": [["Pb", "4i", 0.3409, 0, 0.6582], ["Ge", "2a", 0, 0, 0], ["F", "4i", 0.1116, 0, 0.7818], ["F", "4i", 0.4164, 0, 0.1902], ["F", "8j", 0.109, 0.1717, 0.2361]], "relaxed_in": "r²SCAN", "starting_structure": "a calculated one from the Alexandria database"}, "ground_state": {"method": "r²SCAN", "program": "dft", "energy_above_hull_meV_per_atom": 8, "magnetic_order": "none"}, "notes_on_the_results": {"notes": ["Without the coupling, neither edge is a threefold level that lies clear of the other bands, so no split-off energy is given."]}, "run_times": {"this_property": ["r²SCAN+SOC single point with band energies (11 atoms, 60 k-points, with a search for the band edges over many further k-points): 9 s on 16 vCPUs (Intel Xeon)."]}}